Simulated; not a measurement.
{"material": "P2₁/m MoTe₂(001) on Cmce Ga(111)", "family": "joints between two conductors", "design": {"substrate": "Ga", "film": "MoTe2 P2_1/m", "fit": 1}, "method": "One abrupt interface between two stoichiometric slabs in vacuum, at 0 K, with the film strained to the substrate. Indices are on the axes of each space group's standard setting. Each crystal was relaxed beforehand in r²SCAN+rVV10 in VASP. The learned potential PET-MAD ranked its faces and endings, and with D3 chose the arrangement, and but for magnetic metals and some other magnets set the film's thinning and inner displacements and each slab's far face, which DFT holds as they are. r²SCAN+rVV10 in our DFT code (PAW, 480 eV, dipole correction) relaxed up to 6 Å on each side of the interface, and the same atoms of each slab alone, for up to three pairs of endings. The values are those of the pair with the highest work of separation less the cost of its two cuts, which is the potential's less what the bare slabs gain in DFT.", "check_against_measurements": {"summary": "The works were compared with published values for 30 pairs. The 6 pairs of solid elements, whose values rest on estimated surface energies, were 0.27 J/m² off (root mean square), but the 24 of a metal on a carbide, nitride or boride, mostly measured as liquid drops and then raised by 28% (the median by which the solid metals' calculated surface energies exceed their liquids' measured surface tensions), were 1.3 J/m² too high on average, and their differences hardly beat predicting none (1.15 against 1.26 J/m²). The work functions of 41 faces, nearly all of elements, were 0.31 eV off, and 0.11 eV too low on average. Works between other compounds, and the distance, are unchecked. About a fifth of the library was added after this comparison: most of its magnets, ordered alloys and semimetals, every crystal of over 24 atoms, and those with Pr, Nd or a noble gas.", "properties": {"work of separation": {"bar": "missed, with an error in a change of 1.18 J/m², against a bar of 0.45 and 1.44 for predicting no change", "least_change_taken_as_resolved": "1.45 J/m²"}, "contact potential": {"bar": "missed, with an error in a change of 0.41 eV, against a bar of 0.30 and 0.82 for predicting no change", "least_change_taken_as_resolved": "0.45 eV"}}}, "warnings": ["Nothing tests how far the two crystals would react in time, or whether this interface could be grown. Other faces, endings or oxygen contents can give very different values."], "caution": "Some of these results are doubtful; see the notes after them.", "substrate": {"formula": "Ga", "space_group": "Cmce", "lattice_lengths_A": [4.465, 7.564, 4.483], "face": "(111)", "cells_in_the_ending": 1, "outer_planes_before_relaxing": "Ga, Ga at 0.5 Å, Ga at 0.9 Å, Ga at 1.4 Å", "bare_work_function_eV": 4.31}, "film": {"formula": "MoTe2", "space_group": "P2_1/m", "lattice_lengths_A": [6.331, 3.497, 14.167], "face": "(001)", "cells_in_the_ending": 1, "outer_planes_before_relaxing": "Te, Te at 0.6 Å, Mo₂ at 2.1 Å", "on_the_relaxed_bare_face": "each element's outermost atom lies at a depth of 0.0 Å for Te and 2.0 Å for Mo", "note": "The lattice lengths are the unstrained crystal's, and the bare levels the strained film's.", "bare_work_function_eV": 4.67}, "fit": "6 cells of MoTe₂(001) on 5 of Ga(111), with [130] along [31-4], in 129.7 Å² and 152 atoms; the film is strained by +1.6% and −3.9% in the plane and +2.2% along its normal", "values": {"work_of_separation_J_per_m2": 0.64, "shortest_distance_across_A": 2.73, "contact_potential_eV": 0.36}, "standard_errors": {"contact_potential_eV": 0.01}, "definitions": {"work_of_separation_J_per_m2": "The energy to part the interface into two relaxed slabs, with the film still strained.", "shortest_distance_across_A": "The shortest distance between an atom of the substrate and one of the film.", "contact_potential_eV": "The film's work function less the substrate's, on the bare faces that join.", "standard_errors": "Rough allowances for tied endings, a field in a slab, charge in r²SCAN's bands or a semimetal's gap on the k-mesh. They aren't statistical, and leave out the method's own error."}, "search": ["the learned potential PET-MAD, with D3's dispersion, relaxed 32 placings of 2 pairs of endings, and has a work of separation of 0.74 J/m² for this one", "Ga ends, before relaxing and in one cell of its face, in Ga, Ga at 0.5 Å, Ga at 0.9 Å, Ga at 1.4 Å", "MoTe₂ ends, before relaxing and in one cell of its face, in Te, Te at 0.6 Å, Mo₂ at 2.1 Å"], "other_endings": ["in the same DFT with MoTe₂ ending in another arrangement of the same planes, which ranks 0.00 J/m² behind: contact potential +0.34 eV and work of separation 0.63 J/m², with a bare work function of 4.65 eV for MoTe₂ and Te–Ga nearest across (its joined cell's furthest atom, of Ga, moved 0.49 Å)", "another pair of endings ties with the first, in this ranking or in the potential's alone, so its values could have come first"], "bonding": "shortest distance across 2.73 Å (Te–Ga, the film's atom first); contacts within 1.17 times their covalent radii and 0.7 Å of both atoms' shortest: Te–Ga 5.4 per nm² at 2.73–2.95 Å", "structure": {"cell_A": [[0.147, 11.812, 0.0], [-10.905, 5.906, 0.0], [0.0, 0.0, 38.4]], "symbols": "Ga Ga Ga Ga Ga Ga Ga Ga Ga Ga Ga Ga Ga Ga Ga Ga Ga Ga Ga Ga Ga Ga Ga Ga Ga Ga Ga Ga Ga Ga Ga Ga Ga Ga Ga Ga Ga Ga Ga Ga Ga Ga Ga Ga Ga Ga Ga Ga Ga Ga Ga Ga Ga Ga Ga Ga Ga Ga Ga Ga Ga Ga Ga Ga Ga Ga Ga Ga Ga Ga Ga Ga Ga Ga Ga Ga Ga Ga Ga Ga Te Te Mo Mo Te Te Te Te Mo Mo Te Te Te Te Mo Mo Te Te Te Te Mo Mo Te Te Te Te Mo Mo Te Te Te Te Mo Mo Te Te Te Te Mo Mo Te Te Te Te Mo Mo Te Te Te Te Mo Mo Te Te Te Te Mo Mo Te Te Te Te Mo Mo Te Te Te Te Mo Mo Te Te", "substrate_atoms": 80, "positions_from_the_learned_potential_A": [[-6.52, 10.48, 7.57], [-3.09, 8.03, 7.79], [-5.32, 6.87, 7.94], [-4.37, 10.15, 8.69], [-4.21, 7.95, 10.25], [-7.45, 11.5, 10.52], [-5.41, 10.21, 11.13], [-6.51, 7.78, 11.57], [-4.08, 11.45, 13.06], [-5.22, 9.0, 13.59], [-3.16, 7.73, 14.09], [-6.4, 11.26, 14.38], [-6.27, 9.17, 16.07], [-3.25, 6.5, 16.84], [-7.56, 11.34, 17.15], [-4.33, 8.69, 17.51], [-8.64, 16.39, 7.57], [-5.22, 13.94, 7.79], [-7.44, 12.77, 7.94], [-6.64, 4.24, 8.69], [-6.33, 13.86, 10.25], [-9.72, 5.59, 10.52], [-7.68, 4.31, 11.13], [-8.63, 13.68, 11.57], [-6.3, 5.54, 13.07], [-7.33, 14.94, 13.58], [-5.26, 13.66, 14.1], [-8.65, 5.38, 14.29], [-8.49, 15.23, 16.09], [-5.37, 12.42, 16.48], [-9.85, 17.22, 17.28], [-6.3, 14.68, 17.06], [-0.01, 4.57, 7.57], [-7.48, 8.03, 7.79], [-9.71, 6.87, 7.94], [-8.76, 10.15, 8.69], [-8.6, 7.95, 10.25], [-0.94, 5.59, 10.52], [-9.8, 10.21, 11.13], [0.01, 1.87, 11.57], [-8.5, 11.46, 13.1], [-9.63, 9.04, 13.59], [-7.56, 7.77, 14.07], [-10.77, 11.28, 14.47], [-10.85, 8.98, 16.04], [-7.77, 6.48, 16.48], [-1.1, 5.28, 16.86], [-8.61, 8.85, 16.95], [-2.13, 10.48, 7.57], [-9.61, 13.94, 7.79], [-0.93, 6.87, 7.94], [0.02, 10.15, 8.69], [-10.73, 13.86, 10.25], [-3.06, 11.5, 10.52], [-1.02, 10.21, 11.13], [-2.12, 7.78, 11.57], [-10.6, 17.33, 13.04], [-0.84, 9.0, 13.62], [-9.63, 13.7, 14.13], [-1.98, 11.23, 14.37], [-2.11, 9.01, 16.06], [-9.69, 12.52, 16.62], [-3.28, 11.22, 16.78], [-10.79, 14.72, 17.08], [-4.4, 4.57, 7.57], [-0.97, 2.12, 7.79], [-3.05, 12.77, 7.94], [-2.25, 4.24, 8.69], [-2.09, 2.04, 10.25], [-5.33, 5.59, 10.52], [-3.29, 4.31, 11.13], [-4.24, 13.68, 11.57], [-1.92, 5.55, 13.08], [-3.1, 3.11, 13.59], [-1.05, 1.8, 14.04], [-4.19, 5.4, 14.39], [-4.1, 3.25, 16.08], [-1.15, 0.65, 16.55], [-5.55, 5.42, 16.69], [-2.06, 2.84, 17.5], [-3.58, 7.27, 30.83], [-1.73, 10.22, 30.28], [-3.91, 9.1, 28.87], [-10.41, 15.43, 28.67], [-1.68, 8.41, 27.28], [-5.36, 8.4, 26.71], [-3.19, 9.54, 23.62], [-4.98, 6.58, 23.19], [-2.76, 7.61, 21.75], [-1.64, 10.18, 21.54], [-4.98, 8.42, 20.25], [-1.36, 8.38, 19.58], [-5.37, 10.22, 30.83], [-3.52, 13.17, 30.28], [-5.7, 12.05, 28.87], [-1.3, 12.48, 28.67], [-3.47, 11.36, 27.28], [-7.16, 11.35, 26.71], [-4.95, 12.51, 23.73], [-6.84, 9.57, 23.12], [-4.7, 10.76, 21.71], [-3.53, 13.26, 21.58], [-6.91, 11.4, 20.16], [-3.12, 11.4, 19.65], [-7.16, 13.17, 30.83], [-5.46, 4.31, 30.28], [-7.49, 15.0, 28.87], [-3.24, 3.62, 28.67], [-5.27, 14.31, 27.28], [-8.95, 14.31, 26.71], [-6.74, 15.44, 23.71], [-8.61, 12.49, 23.18], [-6.43, 13.6, 21.75], [-5.44, 4.37, 21.58], [-8.64, 14.32, 20.16], [-5.0, 14.37, 19.62], [-8.95, 16.13, 30.83], [-7.26, 7.27, 30.28], [-9.43, 6.14, 28.87], [-5.03, 6.57, 28.67], [-7.21, 5.45, 27.28], [-10.74, 17.26, 26.71], [-8.66, 6.6, 23.69], [-10.38, 15.44, 23.17], [-8.34, 4.74, 21.75], [-7.15, 7.25, 21.56], [-10.38, 17.23, 20.19], [-6.9, 5.45, 19.6], [0.01, 1.36, 30.83], [-9.05, 10.22, 30.28], [-0.32, 3.19, 28.87], [-6.83, 9.53, 28.67], [-9.0, 8.41, 27.28], [-1.78, 2.49, 26.71], [-10.5, 9.52, 23.68], [-1.3, 12.47, 23.12], [-10.15, 7.67, 21.73], [-9.08, 10.32, 21.56], [-1.51, 2.54, 20.24], [-8.65, 8.45, 19.69], [-1.78, 4.31, 30.83], [0.06, 7.27, 30.28], [-2.12, 6.14, 28.87], [-8.62, 12.48, 28.67], [-10.79, 11.36, 27.28], [-3.57, 5.45, 26.71], [-1.31, 6.6, 23.75], [-3.24, 3.65, 23.2], [-1.1, 4.8, 21.76], [-10.79, 13.2, 21.56], [-3.28, 5.46, 20.15], [-10.55, 11.38, 19.59]], "relaxed_positions_A": [[-6.52, 10.48, 7.57], [-3.09, 8.03, 7.79], [-5.32, 6.87, 7.94], [-4.37, 10.15, 8.69], [-4.21, 7.95, 10.25], [-7.45, 11.5, 10.52], [-5.41, 10.21, 11.13], [-6.51, 7.78, 11.57], [-4.04, 11.41, 13.08], [-5.18, 9.03, 13.63], [-3.12, 7.75, 14.04], [-6.37, 11.25, 14.48], [-6.25, 9.06, 16.08], [-3.16, 6.59, 16.8], [-7.49, 11.38, 17.09], [-4.29, 8.73, 17.54], [-8.64, 16.39, 7.57], [-5.22, 13.94, 7.79], [-7.44, 12.77, 7.94], [-6.64, 4.24, 8.69], [-6.33, 13.86, 10.25], [-9.72, 5.59, 10.52], [-7.68, 4.31, 11.13], [-8.63, 13.68, 11.57], [-6.28, 5.5, 13.08], [-7.27, 14.96, 13.63], [-5.21, 13.65, 14.04], [-8.64, 5.39, 14.38], [-8.46, 15.24, 16.11], [-5.26, 12.51, 16.52], [-9.78, 17.26, 17.35], [-6.25, 14.77, 17.02], [-0.01, 4.57, 7.57], [-7.48, 8.03, 7.79], [-9.71, 6.87, 7.94], [-8.76, 10.15, 8.69], [-8.6, 7.95, 10.25], [-0.94, 5.59, 10.52], [-9.8, 10.21, 11.13], [0.01, 1.87, 11.57], [-8.41, 11.42, 13.09], [-9.57, 9.06, 13.61], [-7.52, 7.76, 14.02], [-10.7, 11.3, 14.49], [-10.75, 9.02, 16.04], [-7.7, 6.58, 16.55], [-1.03, 5.37, 16.82], [-8.55, 8.96, 17.08], [-2.13, 10.48, 7.57], [-9.61, 13.94, 7.79], [-0.93, 6.87, 7.94], [0.02, 10.15, 8.69], [-10.73, 13.86, 10.25], [-3.06, 11.5, 10.52], [-1.02, 10.21, 11.13], [-2.12, 7.78, 11.57], [-10.56, 17.31, 13.06], [-0.79, 9.03, 13.62], [-9.59, 13.73, 14.06], [-1.97, 11.25, 14.45], [-2.08, 9.02, 16.04], [-9.58, 12.65, 16.59], [-3.22, 11.22, 16.89], [-10.78, 14.81, 17.08], [-4.4, 4.57, 7.57], [-0.97, 2.12, 7.79], [-3.05, 12.77, 7.94], [-2.25, 4.24, 8.69], [-2.09, 2.04, 10.25], [-5.33, 5.59, 10.52], [-3.29, 4.31, 11.13], [-4.24, 13.68, 11.57], [-1.86, 5.52, 13.09], [-3.05, 3.12, 13.63], [-0.99, 1.82, 14.03], [-4.16, 5.41, 14.39], [-4.03, 3.26, 16.1], [-1.06, 0.73, 16.59], [-5.48, 5.47, 16.66], [-1.97, 2.94, 17.48], [-4.56, 6.66, 30.93], [-2.71, 9.62, 30.38], [-4.89, 8.49, 28.97], [-11.39, 14.83, 28.77], [-2.66, 7.8, 27.38], [-6.34, 7.8, 26.81], [-3.13, 9.58, 23.63], [-4.89, 6.63, 23.2], [-2.66, 7.64, 21.76], [-1.5, 10.14, 21.59], [-4.9, 8.49, 20.27], [-1.25, 8.42, 19.59], [-6.35, 9.62, 30.93], [-4.5, 12.57, 30.38], [-6.68, 11.45, 28.97], [-2.28, 11.88, 28.77], [-4.46, 10.76, 27.38], [-8.14, 10.75, 26.81], [-4.93, 12.55, 23.78], [-6.79, 9.58, 23.08], [-4.65, 10.85, 21.74], [-3.55, 13.39, 21.62], [-6.87, 11.47, 20.19], [-3.0, 11.47, 19.76], [-8.14, 12.57, 30.93], [-6.44, 3.71, 30.38], [-8.48, 14.4, 28.97], [-4.22, 3.02, 28.77], [-6.25, 13.71, 27.38], [-9.93, 13.7, 26.81], [-6.68, 15.47, 23.8], [-8.53, 12.56, 23.24], [-6.37, 13.67, 21.81], [-5.37, 4.4, 21.62], [-8.59, 14.34, 20.16], [-4.96, 14.43, 19.64], [-9.94, 15.52, 30.93], [-8.24, 6.67, 30.38], [-10.42, 5.54, 28.97], [-6.01, 5.97, 28.77], [-8.19, 4.85, 27.38], [-11.72, 16.66, 26.81], [-8.66, 6.62, 23.63], [-10.26, 15.46, 23.2], [-8.19, 4.69, 21.77], [-7.04, 7.2, 21.59], [-10.28, 17.31, 20.26], [-6.81, 5.46, 19.6], [-0.97, 0.76, 30.93], [-10.03, 9.62, 30.38], [-1.3, 2.59, 28.97], [-7.81, 8.92, 28.77], [-9.98, 7.8, 27.38], [-2.76, 1.89, 26.81], [-10.46, 9.6, 23.77], [-1.27, 12.52, 23.08], [-10.18, 7.88, 21.74], [-9.07, 10.44, 21.61], [-1.52, 2.62, 20.23], [-8.55, 8.53, 19.78], [-2.76, 3.71, 30.93], [-0.92, 6.67, 30.38], [-3.1, 5.54, 28.97], [-9.6, 11.88, 28.77], [-11.77, 10.76, 27.38], [-4.55, 4.84, 26.81], [-1.29, 6.62, 23.79], [-3.16, 3.7, 23.25], [-1.0, 4.83, 21.8], [-10.73, 13.24, 21.6], [-3.22, 5.5, 20.18], [-10.49, 11.44, 19.6]], "largest_force_eV_per_A": 0.025}, "notes_on_the_results": {"warnings": ["MoTe₂ has few states at its Fermi level, which its faces, strain or doping can therefore move, and it's calculated without spin–orbit coupling."]}, "run_times": ["structure search with the learned potential PET-MAD and D3 (152 atoms): 252 s on 16 vCPUs (AMD EPYC).", "r²SCAN+rVV10 relaxation of a slab in our DFT code, 5 runs (72 to 152 atoms): 54 to 2,092 s each on 16 vCPUs (AMD EPYC, Intel Xeon).", "r²SCAN+rVV10 single point of a slab in our DFT code, 2 runs (152 atoms): 284 to 353 s each on 60 vCPUs (AMD EPYC, Intel Xeon).", "r²SCAN+rVV10 single point of a slab in our DFT code, 3 runs (72 to 80 atoms): 160 to 270 s each on 16 vCPUs (Intel Xeon)."]}